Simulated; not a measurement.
{"formula": "WMoSe4", "space_group": "P-6m2", "property": "point defect", "of": {"defect": "W on Mo's site"}, "method": {"name": "HSE06 supercell at one k-point, with the atoms held where r²SCAN+rVV10 left them after a search in PBEsol, and corrected for its size", "program": "VASP 6.6.1, with our DFT code for the band gap and the permittivities, and pydefect 0.10.1 for the correction", "known_error": "This sort of defect wasn't checked systematically, but donors' levels deeper than 0.1 eV were 0.3 eV from measured ones on average, and anion vacancies' 0.5 eV."}, "notes": ["Charges from +2 to −2 were calculated, in a supercell of 54 atoms whose images lie 9.9 Å apart. There, at one mean-value k-point, away from Γ, VASP relaxed 13 defect structures with PBEsol, and then, with r²SCAN+rVV10, the best at each charge that the defect held. A relaxation stops, often at its first step in the second functional, once it is predicted to gain under 4 meV more in the first or 8 meV in the second, and that gain is counted. One that runs out of steps may have up to 50 meV left. The size correction (after Kumagai and Oba) uses a static permittivity of 6.6 to 15.5 by axis.", "Where W has a partly filled d or f shell, its levels are less sure, since its structures and spins are r²SCAN's, and a hybrid too can misplace such a shell.", "An electron that might trap itself beside it wasn't sought. Only the nearest neighbours are listed, so longer bonds may be left out."], "caution": "The crystal's structure or ground state is in some doubt; see the notes after the results.", "structure": {"cell": {"a": 3.305, "c": 13.125}, "sites": [["W", "1a", 0, 0, 0], ["Mo", "1d", "1/3", "2/3", 0.5], ["Se", "2h", "1/3", "2/3", 0.1267], ["Se", "2i", "2/3", "1/3", 0.3737]], "relaxed_in": "r²SCAN+rVV10", "starting_structure": "a calculated one from the Open Quantum Materials Database"}, "values": {"host_band_gap_eV": 1.42, "stable_charges": [0], "transition_levels": []}, "ground_state": {"method": "r²SCAN+rVV10", "program": "our DFT code", "energy_above_hull_meV_per_atom": 3, "magnetic_order": "none"}, "notes_on_the_results": {"notes": ["VASP then ran HSE06 on one of the defect's structures and on the perfect cell, with the atoms held. Those are the states that were stable in r²SCAN or might become so, and the hybrid hasn't tested any other charge. The valence-band top is the perfect cell's highest level, moved by r²SCAN's step from its k-point to the true top, and the gap of 1.4 eV is HSE06's by our DFT code. These values leave out spin–orbit coupling, which narrows the ground state's gap by 0.07 eV.", "The defect is neutral at every Fermi level, with no level found in the gap. No positive state was found to be stable in the gap. No negative state was found to be stable in the gap.", "Counting from the valence-band top, the study from r²SCAN+rVV10's energies, in the same gap, has no level in the gap.", "At a charge of 0, it has 6 Se at 2.53 Å, where Mo had 6 Se at 2.53 Å.", "The remaining notes are on the crystal's structure and ground state.", "The crystal's relaxation began in space group Amm2 with 6 atoms in the primitive cell, and ended within 0.03 Å of the higher symmetry of space group P-6m2.", "At its size, the gap in r²SCAN+rVV10 is typically 20 to 40% too narrow, by our tests, and can be under half the real one."]}, "run_times": {"this_property": ["Our DFT code, r²SCAN single point, 2 runs (6 atoms): 6 s (96 k-points) and 13 s (363 k-points) on 4 vCPUs (AMD EPYC).", "Our DFT code, r²SCAN single point with band energies, 4 runs (6 atoms): from 12 s (96 k-points, bands at 131 k-points) to 16 s (96 k-points, bands at 56 k-points) on 4 vCPUs (AMD EPYC), summing to 55 s.", "Our DFT code, HSE06 single point with band energies (6 atoms, 128 k-points, bands at 4 k-points): 72 s on 16 vCPUs (AMD EPYC).", "Our DFT code, r²SCAN DFPT Γ-point phonons, permittivity and Born charges with their ground state (6 atoms, 200 k-points, further k-points of its own for the field's response): 44 s on 16 vCPUs (AMD EPYC).", "pydefect, finite-size charge corrections, 12 runs: 2 to 3 s each on 4 vCPUs (Intel Xeon), summing to 28 s.", "Its runs, timed or not, include those on the perfect crystal, and the semilocal search for the defect's structures."]}}